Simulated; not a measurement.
{"formula": "Np2SnCl8", "space_group": "C2/m", "property": "electric field gradients and quadrupole couplings", "method": {"name": "r²SCAN+rVV10", "program": "dft", "known_error": "In our tests on 74 crystals, none a known magnet or with a U, 83 quadrupole couplings lay typically 10% from the measured ones, but small ones can be far off, and in four salts with nearly degenerate d orbitals Fe's Mössbauer splittings were mostly 1.6 to 3 times too large."}, "notes": ["The gradients are for atoms at rest. Vzz is the tensor's principal value of largest size. A coupling is the size of eQVzz/h, for the isotope's tabulated quadrupole moment Q (Stone, IAEA, INDC(NDS)-0833, 2021). A site's number counts its element's sites in the structure's order.", "Spin–orbit coupling is left out, which can move the gradients at and beside Np and Sn. In our tests it moved some heavy elements' by next to nothing, and Bi's in Bi₂Se₃ by over half.", "The gradients are those of the magnetic state, whose order, uneven filling of the orbitals or slight distortion can give a site a gradient or an asymmetry that the structure's symmetry forbids. Where it makes a site's atoms differ, the largest is given. An NQR line leaves out the hyperfine field of that order, which would split it.", "The remaining notes are on the crystal's structure and ground state.", "A partly filled 5f shell has several states in r²SCAN, and a calculation can end in one that is up to 0.1 eV per atom above the lowest, with another gap and another ranking of the magnetic orders.", "The ground state's moments on neptunium are the spins alone, without the orbital moments that spin–orbit coupling brings. The real moments on neptunium, and their order, may be quite different, or they may vanish.", "r²SCAN puts the filled 5f levels of neptunium too high and the empty ones too low, so the real gap may be much wider than r²SCAN's, as it was by 1.5 to 2 eV in our tests of three dioxides.", "With spin–orbit coupling a gap in r²SCAN+rVV10 is usually too narrow, so it needn't be nearer the real one than the gap without.", "r²SCAN+rVV10 can choose the wrong magnetic order, or give one to a crystal that really has none."], "caution": "Some of these results are doubtful; see the notes after them.", "values": {"sites": {"Np": {"Vzz_1e21_V_per_m2": null}, "Sn": {"Vzz_1e21_V_per_m2": 8.43, "asymmetry": 0.09}, "Cl1": {"Vzz_1e21_V_per_m2": -6.49, "asymmetry": 0.02, "Vzz_axis": "at 90° to its shortest bond (to Np)", "isotope": "35Cl", "quadrupole_coupling_size_MHz": 12.8, "highest_NQR_line_MHz": 6.41}, "Cl2": {"Vzz_1e21_V_per_m2": -2.95, "asymmetry": 0.5, "Vzz_axis": "at 55° to its shortest bond (to Sn)", "isotope": "35Cl", "quadrupole_coupling_size_MHz": 5.82, "highest_NQR_line_MHz": 3.03}, "Cl3": {"Vzz_1e21_V_per_m2": -3.36, "asymmetry": 0.27, "Vzz_axis": "at 68° to its shortest bond (to Np)", "isotope": "35Cl", "quadrupole_coupling_size_MHz": 6.64, "highest_NQR_line_MHz": 3.36}, "Cl4": {"Vzz_1e21_V_per_m2": -4.25, "asymmetry": 0.66, "Vzz_axis": "at 70° to its shortest bond (to Sn)", "isotope": "35Cl", "quadrupole_coupling_size_MHz": 8.4, "highest_NQR_line_MHz": 4.49}}}, "structure": {"cell": {"a": 20.125, "b": 4.078, "c": 7.14, "beta": 88.08}, "sites": [["Np", "4i", 0.3378, 0, 0.6662], ["Sn", "2a", 0, 0, 0], ["Cl", "4i", 0.1087, 0, 0.5522], ["Cl", "4i", 0.1429, 0, 0.05], ["Cl", "4i", 0.2661, 0, 0.3164], ["Cl", "4i", 0.4785, 0, 0.7391]], "relaxed_in": "r²SCAN+rVV10", "starting_structure": "a calculated one from the Alexandria database"}, "ground_state": {"method": "r²SCAN+rVV10", "program": "dft", "energy_above_hull_meV_per_atom": 67, "magnetic_order": "ferromagnetic", "kind_of_order_is_decided_in_this_method": false}, "notes_on_the_results": {"notes": ["In 10²¹ V/m², Vzz comes out as −18.5 (asymmetry 0.94) at Np. That isn't given as a value, since the f shell may be partly filled, and this calculation can't be relied on for which of its orbitals are filled.", "By Löwdin's projections, Cl1's p orbital along the axis of Vzz holds 1.87 electrons, and the two across it 1.76 each on average; Cl3's p orbital along the axis of Vzz holds 1.84 electrons, and the two across it 1.77 each on average; Cl4's p orbital along the axis of Vzz holds 1.86 electrons, and the two across it 1.76 each on average. These counts move charge from anions to cations, so they compare only between sites with like neighbours, and to about 0.03 electron. In our tests an imbalance of under 0.2 electron followed the gradient poorly.", "Where the asymmetry is near 1, Vzz's sign and axis say little.", "The remaining notes are on the crystal's structure and ground state.", "The magnetic order is undecided, since the lowest states are too close to rank with confidence.", "The gap depends on the order: in r²SCAN+rVV10 and on the same k-points, another state, with opposed spins and no net moment, has a gap that is 0.16 eV wider."]}, "run_times": {"this_property": ["r²SCAN+rVV10 single point with electric field gradients (11 atoms, 144 k-points, spin-polarised): 95 s on 16 vCPUs (Intel Xeon).", "r²SCAN+rVV10 single point (11 atoms, 144 k-points, spin-polarised): 98 s on 16 vCPUs (Intel Xeon).", "Together these used 51 vCPU-minutes."]}}